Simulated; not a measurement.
{"formula": "Ti3Nb2", "space_group": "I4/mmm", "property": "magnetic moments under pressure", "method": {"name": "r²SCAN, from cells of slightly less and more volume with the shape and atoms relaxed, at 0 K", "program": "dft", "known_error": "In our tests of r²SCAN on three strongly magnetic metals, the net moment's fall with pressure was within 12% of the measured one in two of them, but three times too small in YFe₂, and in 29 crystals whose d ln m/d ln V was 1 or more, another meta-GGA found no magnetic order in half, and typically differed by a factor of two in the rest."}, "caution": "The crystal's structure or ground state is in some doubt; see the notes after the results.", "values": {"log_moment_slope_with_log_volume": 2.91, "hydrostatic_bulk_modulus_GPa": 114}, "measured": ["Measured on Ti3Nb2 (alloy, Im-3m): bulk modulus 127 GPa (ultrasonic pulse-echo).", "Measured on Ti0.6Nb0.4 (alloy, β (bcc), Im-3m): bulk modulus 126.6 GPa (single crystal, from single-crystal elastic constants)."], "structure": {"cell": {"a": 3.334, "c": 15.979}, "sites": [["Ti", "2a", 0, 0, 0], ["Ti", "4e", 0, 0, 0.1964], ["Nb", "4e", 0, 0, 0.3998]], "relaxed_in": "r²SCAN", "starting_structure": "a calculated one from the Alexandria database"}, "ground_state": {"method": "r²SCAN", "program": "dft", "energy_above_hull_meV_per_atom": 78, "magnetic_order": "antiferromagnetic"}, "notes_on_the_results": {"notes": ["With 2% less and more volume (steps of 0.02 in ln V), and the shape and atoms relaxed, in the same magnetic order, the pressure changes by +2.35 and −2.20 GPa, which is a bulk modulus of 114 GPa. Each 1% of volume changes a by 0.32% and c by 0.37%.", "The integral of the spin density's size, which is 0.82 μB per atom, changes by −6.02% when squeezed and by +5.61% when stretched, so d ln m/d ln V is 2.91.", "The remaining notes are on the crystal's structure and ground state.", "Only some starts reach its moments, and DFT often gives such a metal moments that the real one lacks, so this one's may not be real.", "In its magnetic order, a distortion strains the crystal by up to 0.3%, which is averaged out in the structure that is given."]}, "run_times": {"this_property": ["r²SCAN relaxation in a fixed cell, 8 runs (10 atoms, 576 k-points, spin-polarised): from 14 s (1 step) to 49 s (2 steps) on 16 vCPUs, summing to 3.6 min."]}}